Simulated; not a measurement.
{"formula": "MgSe2", "space_group": "R-3m", "property": "band gap", "method": {"name": "HSE06, without phonons or spin–orbit coupling, but for the values that name the coupling", "program": "dft", "known_error": "In our tests on 27 semiconductors to which it gave under 1 eV, HSE06 missed the measured gap by 0.2 eV on average."}, "notes": ["HSE06's band edges were sought on its k-mesh, at points where the ground state's bands lie at or near their edges, and where its own levels pointed to a narrower gap. So a place that symmetry doesn't fix is usually taken from those bands, and is only rough.", "Coordinates of k are in the reciprocal axes of the conventional cell."], "caution": "The crystal's structure or ground state is in some doubt; see the notes after the results.", "structure": {"cell": {"a": 4.176, "c": 14.786}, "sites": [["Mg", "3a", 0, 0, 0], ["Se", "6c", 0, 0, 0.4196]], "relaxed_in": "r²SCAN", "starting_structure": "a guess, made by putting other elements into another crystal's structure, and relaxing or resizing it with learned potentials"}, "values": {"band_gap_eV": 0.72, "gap_type": "indirect", "valence_top_at": "near k = (0, 0.24, 1.05)", "conduction_bottom_at": "zone-boundary point k = (0, 0, 1.5)", "least_direct_gap_eV": 0.88, "least_direct_gap_at": "zone-boundary point k = (0, 0, 1.5)", "band_gap_with_spin_orbit_eV": 0.72}, "ground_state": {"method": "r²SCAN", "program": "dft", "energy_above_hull_meV_per_atom": 117, "band_gap_eV": 0.26, "magnetic_order": "none"}, "notes_on_the_results": {"notes": ["Spin–orbit coupling doesn't change the gap in r²SCAN on this structure, and so is taken not to change HSE06's.", "The remaining notes are on the crystal's structure and ground state.", "The crystal lies 117 meV per atom above another structure of this formula, one from the Materials Project in space group Pa-3."]}, "run_times": {"this_property": ["HSE06 single point with band energies, 2 runs (3 atoms, 200 k-points): 7 s (bands at 3 k-points) and 16 s (bands at 1 k-point) on 16 vCPUs.", "r²SCAN+SOC single point with band energies (3 atoms, 200 k-points, with a search for the band edges over many further k-points): 11 s on 4 vCPUs (Intel Xeon).", "Together these used 6.9 vCPU-minutes.", "Of these, the runs added for a study of the band edges with spin–orbit coupling (methods run: r²SCAN+SOC) used 44 vCPU-seconds.", "A calculation may also rest on runs that weren't added for it."]}}